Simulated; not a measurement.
{"formula": "La2NiSn2", "space_group": "C2/m", "property": "orbital make-up of the electronic states", "method": {"name": "r²SCAN, with Löwdin's projections of the states", "program": "our DFT code", "known_error": "In our tests on 61 crystals, our DFT code and VASP agreed within 0.05 eV on a centre and 1 point on a share nine times in ten, but another choice of orbitals often changes a share by 10 to 60% of itself, and typically moves a centre by 0.1 eV, or by 0.3 for an early metal's d and 0.7 for a metal's p."}, "notes": ["Our DFT code projects the states on free atoms' orbitals, made orthogonal by Löwdin's method, and our own script averages over energy, so counts and shares are approximate.", "A shell's centre is the mean energy of the middle 80% of its filled states, over all its element's atoms, and its marks are the means around their 10% and 90% points. Its count includes its share of the bonds, so a formally empty shell has one too.", "Energies are from the Fermi level, and states are counted down to −12 eV, or −17 for La 5d, Sn 5s and Sn 5p. A shell may have gaps between its marks, so its centre is a mean and needn't be a level. Weight in a distant band can pull a mark far out, and the centre too.", "Densities of states are of both spins, and are converged to about 5%, except beside narrow peaks and in dips. Those at the Fermi level are averaged over about 0.1 eV, so beside a steep edge they take in its tail.", "The rest of the states lies in shells that aren't named, such as most elements' outer s, or in no orbital, as between the atoms. Most metals' empty p shells aren't projected on, so their neighbours' counts and shares take in part of that weight.", "The d shell of La is wide enough to take in part of the neighbours' states, so its weight in the filled states and at the Fermi level can be too high.", "The f shell of La is empty in the free atom, so its count is mixed in from other states, and its weight in the filled states and at the Fermi level depends much on the projection.", "These states are calculated without spin–orbit coupling, which would split Sn 5p."], "values": {"filled_shells": {"La 5d": {"electrons_per_atom": 2.1, "centre_eV": -2.04, "lower_mark_eV": -6.2, "upper_mark_eV": -0.4}, "La 4f": {"electrons_per_atom": 0.2, "centre_eV": -1.37, "lower_mark_eV": -3.8, "upper_mark_eV": -0.3}, "Ni 3d": {"electrons_per_atom": 8.9, "centre_eV": -1.6, "lower_mark_eV": -2.4, "upper_mark_eV": -0.9}, "Sn 5s": {"electrons_per_atom": 1.3, "centre_eV": -7.44, "lower_mark_eV": -8.6, "upper_mark_eV": -4.9}, "Sn 5p": {"electrons_per_atom": 2.9, "centre_eV": -2.13, "lower_mark_eV": -4.1, "upper_mark_eV": -0.7}}, "states_at_the_fermi_level_per_eV_per_atom": 0.57, "mean_states_per_eV_per_atom_in_ranges_from_the_fermi_level": {"−1.5 to 0 eV": 1.02, "−0.3 to 0 eV": 0.41, "0 to 0.3 eV": 0.9, "0 to 1.5 eV": 0.69}, "shares_at_the_fermi_level_percent": {"La 5d": 58, "Sn 5p": 16, "Ni 3d": 15, "La 4f": 4, "Sn 5s": 1, "the rest": 6}, "states_at_the_fermi_level_per_eV_per_atom_of_its_element": {"La 5d": 0.82, "La 4f": 0.052, "Ni 3d": 0.44, "Sn 5s": 0.012, "Sn 5p": 0.23}}, "structure": {"cell": {"a": 11.703, "b": 4.461, "c": 11.912, "beta": 117.7}, "sites": [["La", "4i", 0.0915, 0, 0.3898], ["La", "4i", 0.298, 0, 0.8556], ["Ni", "4i", 0.4443, 0, 0.1983], ["Sn", "4i", 0.0488, 0, 0.9095], ["Sn", "4i", 0.3737, 0, 0.3782]], "relaxed_in": "r²SCAN", "starting_structure": "a calculated one from the Alexandria database"}, "ground_state": {"method": "r²SCAN", "program": "our DFT code", "energy_above_hull_meV_per_atom": 31, "magnetic_order": "none"}, "notes_on_the_results": {"notes": ["Within 1.5 eV of the Fermi level the density of states, per eV and atom and averaged over about 0.1 eV, is highest (2.47) at the lower end of that range. Within 1.5 eV of the Fermi level it is lowest (0.29) at +1.10 eV."]}, "run_times": {"this_property": ["Our DFT code, r²SCAN single point with density of states (10 atoms, 9×9×9 k-mesh, 16×16×16 k-mesh for the density of states): 2.6 min on 16 vCPUs (AMD EPYC)."]}}